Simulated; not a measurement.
{"formula": "Ba2YCu3O6", "space_group": "P4/mmm", "property": "magnetic ground state among collinear orders", "method": {"name": "r²SCAN", "program": "dft", "known_error": "On insulators without a U in our tests, it told rightly whether a magnet has a net moment or is an antiferromagnet in 124 of 135, missed measured ordered moments by 0.4 μB on average, and gave an order to 9 of 22 that really have none. Its competing phases and elements may have used one too. Put on one zero, their energies agreed within 0.13 meV per atom in nine of ten, but about one magnetic run in fifty ended in another state."}, "notes": ["The moments are spins alone, and a site's is that within a sphere whose radius is about 0.4 of its atom's shortest bond.", "A label such as Cu2 counts that element's sites, in the structure's order."], "caution": "Some of these results are doubtful; see the notes after them.", "values": {"magnetic_order": "antiferromagnetic", "kind_of_order_is_decided_in_this_method": true, "net_moment_μB_per_formula_unit": 0.0, "site_moments_μB": {"Cu2": [0.5, -0.5]}, "list_of_orders": [{"order": "the ground state's order (spins opposed in all of the Cu2–Cu2 pairs at 3.22 Å, all at 3.84 Å and all at 8.71 Å)", "energy_meV_per_magnetic_atom": -60}, {"order": "spins opposed in all of the Cu2–Cu2 pairs at 3.22 Å, all at 3.84 Å and none at 8.71 Å", "energy_meV_per_magnetic_atom": -60}, {"order": "spins opposed in none of the Cu2–Cu2 pairs at 3.22 Å, all at 3.84 Å and all at 8.71 Å", "energy_meV_per_magnetic_atom": -53}, {"order": "spins opposed in none of the Cu2–Cu2 pairs at 3.22 Å, all at 3.84 Å and none at 8.71 Å", "energy_meV_per_magnetic_atom": -53}, {"order": "no moments", "energy_meV_per_magnetic_atom": 0}]}, "structure": {"cell": {"a": 3.846, "c": 11.898}, "sites": [["Ba", "2g", 0, 0, 0.3061], ["Y", "1a", 0, 0, 0], ["Cu", "1d", 0.5, 0.5, 0.5], ["Cu", "2h", 0.5, 0.5, 0.1352], ["O", "2h", 0.5, 0.5, 0.3489], ["O", "4i", 0, 0.5, 0.1205]], "relaxed_in": "r²SCAN", "starting_structure": "a calculated one from the Materials Project"}, "measured": ["The measured magnetic order is antiferromagnetic, k = (1/2, 1/2, 0), at 40 K, by neutron diffraction, on coaligned single crystals (Náfrádi et al., arXiv:1601.01076, 2016).", "The measured ordered moment of its Cu atoms is 0.66 μB, on the magnetic Cu site, the largest, by neutron diffraction (from a paper on the web site osti.gov).", "A real order can be non-collinear, or repeat over a longer distance than any of the few arrangements that are calculated.", "An ordered moment that is measured by neutrons includes the orbital part, and in an antiferromagnet is lowered by zero-point fluctuations of the spins, while a calculated one is the spin within a sphere."], "ground_state": {"method": "r²SCAN", "program": "dft", "energy_above_hull_meV_per_atom": 0}, "notes_on_the_results": {"notes": ["By their coarse meshes of k-points, the list's energies can be several meV off.", "One compound that might be among its lowest competing phases, Ba₁₄Y₇Cu₂₀O₄₂ (from the Materials Project, space group P1, with 83 atoms in its primitive cell), went uncalculated, so the energy above the hull may be too low.", "Spins are opposed in all of the Cu2–Cu2 pairs at 3.22 Å and in all at 3.85 Å. The spins form (112) layers 1.1 to 1.3 Å apart, two up and two down. The pairs that O bridges at over 140° are Cu–O–Cu at 3.85 Å (170°), all opposed.", "This is the lowest state found from 11 collinear starts. The list's distances and energies, per magnetic atom, are from rougher runs with fewer k-points, on the structure relaxed from parallel spins. With the two compared states relaxed and with the full k-points, this state lies 63 meV per magnetic atom below the state without moments. The atoms that count as magnetic here are 2/3 of the Cu.", "Without a U, the gap in r²SCAN of a compound with moments on an open d shell can be several times too narrow."]}}